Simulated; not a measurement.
{"formula": "Sc2HfSi2", "space_group": "P4/mbm", "property": "orbital make-up of the electronic states", "method": {"name": "r²SCAN, with Löwdin's projections of the states", "program": "our DFT code", "known_error": "In our tests on 61 crystals, our DFT code and VASP agreed within 0.05 eV on a centre and 1 point on a share nine times in ten, but another choice of orbitals often changes a share by 10 to 60% of itself, and typically moves a centre by 0.1 eV, or by 0.3 for an early metal's d and 0.7 for a metal's p."}, "notes": ["Our DFT code projects the states on free atoms' orbitals, made orthogonal by Löwdin's method, and our own script averages over energy, so counts and shares are approximate.", "A shell's centre is the mean energy of the middle 80% of its filled states, over all its element's atoms, and its marks are the means around their 10% and 90% points. Its count includes its share of the bonds, so a formally empty shell has one too.", "Energies are from the Fermi level, and states are counted down to −17 eV. A shell may have gaps between its marks, so its centre is a mean and needn't be a level. Weight in a distant band can pull a mark far out, and the centre too.", "Densities of states are of both spins, and are converged to about 5%, except beside narrow peaks and in dips. Those at the Fermi level are averaged over about 0.1 eV, so beside a steep edge they take in its tail.", "The rest of the states lies in shells that aren't named, such as most elements' outer s, or in no orbital, as between the atoms. Most metals' empty p shells aren't projected on, so their neighbours' counts and shares take in part of that weight.", "The d shell of Sc is wide enough to take in part of the neighbours' states, so its weight in the filled states and at the Fermi level can be too high.", "These states are calculated without spin–orbit coupling, which would split Hf 5d."], "caution": "The crystal's structure or ground state is in some doubt; see the notes after the results.", "values": {"filled_shells": {"Sc 3d": {"electrons_per_atom": 1.9, "centre_eV": -1.62, "lower_mark_eV": -5.4, "upper_mark_eV": -0.2}, "Hf 5d": {"electrons_per_atom": 3.0, "centre_eV": -1.53, "lower_mark_eV": -5.1, "upper_mark_eV": -0.2}, "Si 3p": {"electrons_per_atom": 3.2, "centre_eV": -2.69, "lower_mark_eV": -5.4, "upper_mark_eV": -0.9}}, "states_at_the_fermi_level_per_eV_per_atom": 0.87, "mean_states_per_eV_per_atom_in_ranges_from_the_fermi_level": {"−1.5 to 0 eV": 0.72, "−0.3 to 0 eV": 0.97, "0 to 0.3 eV": 0.76, "0 to 1.5 eV": 0.53}, "shares_at_the_fermi_level_percent": {"Hf 5d": 41, "Sc 3d": 37, "Si 3p": 12, "the rest": 10}, "states_at_the_fermi_level_per_eV_per_atom_of_its_element": {"Sc 3d": 0.81, "Hf 5d": 1.77, "Si 3p": 0.27}}, "structure": {"cell": {"a": 7.024, "c": 3.833}, "sites": [["Sc", "4g", 0.1738, 0.6738, 0], ["Hf", "2b", 0, 0, 0.5], ["Si", "4h", 0.3752, 0.8752, 0.5]], "relaxed_in": "r²SCAN", "starting_structure": "a calculated one from the Alexandria database"}, "ground_state": {"method": "r²SCAN", "program": "our DFT code", "energy_above_hull_meV_per_atom": 98, "magnetic_order": "ferromagnetic", "kind_of_order_is_decided_in_this_method": false}, "notes_on_the_results": {"notes": ["Within 1.5 eV of the Fermi level the density of states, per eV and atom and averaged over about 0.1 eV, is highest (1.08) at −0.25 eV. It stays above half of that from −0.93 to +0.72 eV. Within 1.5 eV of the Fermi level it is lowest (0.28) at +1.45 eV.", "The remaining notes are on the crystal's structure and ground state.", "The magnetic order is undecided, since the lowest states are too close to rank with confidence. DFT often gives a metal weak moments that the real one lacks, so this one's may not be real."]}, "run_times": {"this_property": ["Our DFT code, r²SCAN single point with density of states (10 atoms, 225 k-points, 1,700-point k-mesh for the density of states, spin-polarised): 29 s on 16 vCPUs (AMD EPYC)."]}}